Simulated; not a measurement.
{"formula": "GeSbS", "space_group": "C2/m", "property": "relaxed structure and formation energy", "method": {"name": "r²SCAN+rVV10", "program": "dft", "known_error": "On crystals of molecules or chains in our tests, it missed measured formation enthalpies by 0.07 eV per atom and volumes by 3% on average. Its competing phases and elements may have used one too. Put on one zero, their energies agreed within 0.13 meV per atom in nine of ten, but about one magnetic run in fifty ended in another state."}, "notes": ["A learned potential took the relaxation's first steps, and DFT finished it. No distortion of lower symmetry was looked for, except any that an order of spins or orbitals brings, so the crystal may be unstable against one.", "The values with spin–orbit coupling rest on a further run, with no atom moved. All the others leave it out.", "The hull is built from a list of measured and predicted phases of these elements, in the same method. Most of those were relaxed by a learned potential and then loosely by DFT, which in a few left the potential's cell as it was.", "The states at the Fermi level are averaged over about 0.1 eV.", "Our list of phases has no other structure of this formula, so none was compared."], "structure": {"cell": {"a": 14.663, "b": 3.292, "c": 7.068, "beta": 114.19}, "sites": [["Ge", "4i", 0.0715, 0, 0.3631], ["Sb", "4i", 0.1288, 0, 0.7751], ["S", "4i", 0.3646, 0, 0.7583]], "relaxed_in": "r²SCAN+rVV10", "before_relaxation": {"source": "a calculated one from the Alexandria database", "space_group": "C2/m", "cell": {"a": 14.879, "b": 3.327, "c": 7.279, "beta": 111.88}, "sites": [["Ge", "4i", 0.0709, 0, 0.3638], ["Sb", "4i", 0.126, 0, 0.7638], ["S", "4i", 0.3653, 0, 0.7585]]}}, "values": {"formation_energy_eV_per_atom": -0.132, "energy_above_hull_meV_per_atom": 68, "cohesive_energy_eV_per_atom": 3.44, "band_gap_eV": 0.0, "states_at_fermi_level_per_eV_per_atom": 0.17, "unenhanced_sommerfeld_coefficient_mJ_per_K2_per_mol_of_atoms": 0.4, "density_g_per_cm3": 4.83, "volume_Å3_per_atom": 25.94, "magnetic_order": "none", "formation_energy_with_spin_orbit_eV_per_atom": -0.132, "band_gap_with_spin_orbit_eV": 0.0, "states_at_fermi_level_with_spin_orbit_per_eV_per_atom": 0.17, "dimensions_of_bonding": 1, "is_polar": false, "nearest_neighbours_Å": {"Ge–S": 2.23, "Ge–Sb": 2.68}, "neighbours": {"Ge": "2 S at 2.23 Å (95° apart) and 2 Sb at 2.68 and 2.69 Å [GeS₂Sb₂ tetrahedron, angles 95 to 115°]", "Sb": "2 Ge at 2.68 and 2.69 Å (78° apart)", "S": "2 Ge at 2.23 Å (95° apart)"}, "shortest_distances_of_other_pairs_Å": {"Ge–Ge": 3.29, "Sb–Sb": 3.29}, "lowest_mixture_of_other_formulas": [{"formula": "GeS2", "space_group": "I-42d", "share_of_atoms": 0.5, "formation_energy_eV_per_atom": -0.399, "structure_is_from": "the Materials Project"}, {"formula": "Sb", "share_of_atoms": 0.333}, {"formula": "Ge", "share_of_atoms": 0.167}], "energy_above_that_mixture_meV_per_atom": 68}, "notes_on_the_results": {"notes": ["The strongest bonds, judged by their lengths, form chains, and the shortest contact between those is Sb–S at 3.51 Å.", "The formation energy is relative to diamond Ge, rhombohedral Sb and orthorhombic S₈.", "No moments survive from a start with parallel spins."]}, "run_times": {"relaxation_and_ground_state": ["The learned potential PET-MAD, first guess at the structure, which DFT may not use (6 atoms): 13 s on 4 vCPUs (AMD EPYC).", "r²SCAN+rVV10 single point, 2 runs (6 atoms): 9 s (225 k-points, light settings) and 10 s (64 k-points, spin-polarised) on 4 vCPUs (AMD EPYC).", "r²SCAN+rVV10 single point (6 atoms, 225 k-points, spin-polarised, light settings): 7 s on 16 vCPUs (AMD EPYC).", "r²SCAN+rVV10 relaxation, 2 runs (6 atoms): 20 s (648 k-points, 8 steps) and 21 s (288 k-points, 9 steps) on 16 vCPUs (AMD EPYC).", "r²SCAN+rVV10 single point with band energies (6 atoms, 288 k-points, bands at 424 k-points): 7 s on 16 vCPUs (AMD EPYC).", "r²SCAN+rVV10 single point with density of states (6 atoms, 135 k-points, 1,080-point k-mesh for the density of states): 7 s on 16 vCPUs (AMD EPYC).", "r²SCAN+rVV10+SOC single point with density of states (6 atoms, 135 k-points, 1,080-point k-mesh for the density of states): 23 s on 16 vCPUs (AMD EPYC).", "Together these used 25 vCPU-minutes."]}}